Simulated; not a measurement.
{"material": "amorphous Si₇₉K₂₁ oxide", "nominal_atomic_percent": {"K": 7.82, "O": 62.76, "Si": 29.42}, "how_its_cells_were_made": "The learned potential PET-MAD-S 1.6 cooled 6 melts of about 102 atoms (starting temperature 4200 to 4400 K) at 93 to 97 K/ps, with its pressure corrected to DFT's, to 45% of their starting temperature, and then to 300 K in a few ps. VASP, in r²SCAN+rVV10 without spin, then relaxed each glass's atoms and volume at 0 K. Springs kept the hot anions from pairing. So fast a quench leaves more disorder than a real glass has, and the composition may really crystallise or unmix.", "cell": "Number 5 of 6. One cell's values scatter about the glass's.", "atoms_in_the_cell": {"K": 8, "O": 64, "Si": 30}, "structure": {"method": "A learned potential's quench, last relaxed in r²SCAN+rVV10 by our DFT code.", "cubic_cell_side_angstrom": 11.574, "positions_angstrom": {"K": [[1.32, 4.12, 7.85], [9.51, 5.83, 7.18], [4.19, 8.95, 0.06], [7.36, 7.47, 10.47], [8.43, 2.84, 8.34], [7.27, 8.29, 6.02], [4.75, 8.91, 8.4], [10.52, 5.4, 3.81]], "O": [[7.24, 7.33, 2.01], [1.04, 1.55, 6.74], [9.51, 2.74, 3.01], [7.84, 11.1, 7.06], [10.39, 0.26, 2.41], [11.15, 5.2, 11.43], [6.73, 5.25, 0.55], [2.78, 11.5, 8.08], [5.81, 3.37, 7.32], [4.04, 2.84, 0.18], [1.03, 7.44, 10.92], [5.55, 0.76, 11.13], [10.02, 1.04, 6.93], [5.99, 0.27, 3.16], [0.8, 9.62, 6.12], [4.55, 9.63, 2.78], [4.26, 2.32, 9.28], [10.85, 3.52, 6.11], [0.36, 10.78, 8.51], [6.48, 10.01, 10.1], [8.96, 7.59, 4.07], [2.85, 4.65, 10.11], [3.2, 7.51, 2.12], [4.79, 4.97, 5.48], [4.63, 7.38, 4.34], [9.99, 9.86, 7.21], [8.79, 4.15, 10.8], [9.01, 9.31, 1.91], [8.15, 0.27, 11.39], [8.05, 4.9, 2.79], [5.48, 10.15, 6.39], [2.93, 5.48, 3.61], [0.86, 6.39, 1.85], [6.32, 1.04, 5.62], [0.08, 9.76, 1.48], [0.91, 10.79, 3.68], [11.05, 1.34, 4.62], [7.05, 9.43, 3.51], [7.58, 2.86, 1.19], [6.95, 2.69, 3.72], [1.76, 0.33, 10.48], [5.77, 0.79, 8.0], [10.85, 0.97, 11.15], [10.66, 4.11, 9.0], [6.38, 3.18, 10.47], [4.23, 5.29, 7.99], [4.61, 6.82, 10.24], [6.33, 10.34, 1.07], [2.75, 4.88, 1.09], [0.27, 8.21, 8.32], [8.47, 0.61, 4.13], [2.56, 8.93, 4.35], [2.24, 9.38, 9.64], [9.99, 9.99, 11.1], [9.35, 0.08, 9.15], [9.54, 6.45, 9.69], [1.17, 0.63, 1.41], [2.64, 11.4, 5.48], [10.4, 7.58, 0.72], [5.49, 5.43, 2.89], [2.4, 6.84, 8.77], [3.63, 1.97, 6.76], [6.76, 5.89, 7.11], [1.43, 2.76, 11.44]], "Si": [[2.73, 3.77, 11.47], [6.92, 1.13, 4.16], [3.66, 5.91, 9.39], [0.86, 1.23, 11.5], [1.73, 10.19, 4.91], [0.07, 6.61, 0.4], [4.48, 5.75, 4.13], [10.25, 9.17, 0.91], [7.4, 3.88, 11.51], [2.49, 0.82, 6.74], [9.32, 11.32, 7.58], [0.28, 11.15, 2.26], [9.6, 11.53, 10.73], [8.18, 8.36, 2.95], [1.43, 7.93, 9.44], [2.44, 6.04, 2.14], [4.89, 2.13, 7.79], [5.08, 2.21, 10.68], [11.55, 9.57, 7.5], [6.28, 11.43, 6.75], [6.85, 5.78, 2.09], [5.5, 4.97, 6.99], [6.67, 11.11, 11.21], [10.07, 5.03, 10.13], [11.12, 1.98, 6.13], [9.85, 1.23, 3.57], [1.8, 10.92, 9.23], [3.75, 8.39, 3.42], [6.02, 10.32, 2.64], [8.02, 3.28, 2.68]]}}, "density": {"method": "The volume that VASP's r²SCAN+rVV10 gave after the learned potential's quench.", "known_error": "It was 4% from the measured density (root mean square) in 45 oxide glasses and dense films.", "g_per_cm3": 2.33}, "thermal_conductivity": {"method": "Calculated by the harmonic theory of Allen and Feldman, in r²SCAN+rVV10 without spin, by our plane-wave PAW DFT code. That relaxed the cell's atoms again at its volume, to 0.003 eV/Å, and found its force constants by perturbation theory, at 500 eV and Γ. They were interpolated to 4×4×4 wavevectors, with the long-ranged forces of the Born charges. A mode's diffusivity sums its couplings to the others by the heat flux, and we gave that sum's delta function a Gaussian's standard deviation of 1.4 meV, which is four spacings of the lower half of the modes. The modes have Bose–Einstein statistics, and the structure is frozen at every temperature. Anharmonicity, the long free paths of sound waves, any electrons' heat and a film's interfaces are left out.", "known_error": "It usually reads low, and it failed its check on films. For about 55 bulk oxide glasses at room temperature, it gave a median 0.8 of the measured value, and 0.65 to 1.1 for eight in ten. About a quarter of those were measured as diffusivities, which we multiplied by our own heat capacities. For 19 oxide and nitride films the median was 0.8 too, but that range was 0.5 to 1.6, and it predicted the changes between one laboratory's films no better than assuming none. In–Zn and In–Ga–Zn oxides read 0.45 to 0.75, and no oxide of Hf or Zr could be checked. Other temperatures are nearly unchecked, and the cold values can be much lower still, as Si₃N₄'s was at 100 K.", "at_300_k_w_per_m_k": 0.856, "along_x_y_and_z_at_300_k_w_per_m_k": [0.814, 0.815, 0.938], "by_temperature_w_per_m_k": {"100 K": 0.448, "150 K": 0.609, "200 K": 0.719, "250 K": 0.797, "300 K": 0.856, "400 K": 0.936, "500 K": 0.987, "600 K": 1.02}}, "dielectric_response": {"method": "Perturbation theory in r²SCAN+rVV10 by our DFT code, on a shifted 2×2×2 mesh, with the ions' part from the harmonic modes at Γ. One soft mode can dominate that part in a cell.", "known_error": "These weren't themselves checked against measurements. In 356 oxide cells both constants were a median 2% above those of a method in VASP, whose static constant erred by about 25% against measured oxides. That one was 1.6 to 1.8 times too high for five of nine films with much La or Zr, and only 0.4 to 0.6 of the four highest measured constants, those of Nb₂O₅, SrTa₂O₆, LaLuO₃ and a bismuth borate.", "electronic_dielectric_constant": 2.22, "static_dielectric_constant": 5.29, "mean_born_charges_e": {"K": 1.16, "O": -1.62, "Si": 3.16}}, "run_times": ["r²SCAN+rVV10 relaxation, perturbation theory with a field and Allen–Feldman sums in our DFT code (102 atoms): 499 s on 16 vCPUs (AMD EPYC)."]}